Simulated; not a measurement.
{"formula": "Ag2CrS2F", "space_group": "P-3m1", "property": "electronic permittivity and Born charges", "method": {"name": "HSE06 perturbation theory, with the ions held, on the structure from r²SCAN, in its magnetic order", "program": "dft", "known_error": "In our tests of HSE06 on 15 magnetic insulators, beside four in which it gave no value or didn't finish, the electronic permittivity was typically 6% from the measured one, and no crystal's mean error was much over 10%, except in two compounds of Eu, whose values were 20 and 51% too high."}, "notes": ["The indices and the reflectance, at normal incidence, hold well below the gap and above the vibrations, and the polarisability is by Clausius and Mossotti's relation. A single permittivity is a mean over directions, and the single index and the reflectance follow from the mean electronic permittivity. The principal indices are listed lowest first, and the birefringence is their spread.", "Tensors have x along a and y in the plane of a and b, and a Born tensor is that of the atom at its site's listed position, with a row for each direction of the field.", "The structure's stability wasn't tested in HSE06.", "The remaining notes are on the crystal's structure and ground state.", "r²SCAN can choose the wrong magnetic order, or give one to a crystal that really has none."], "caution": "Some of these results are doubtful; see the notes after them.", "structure": {"cell": {"a": 3.542, "c": 9.064}, "sites": [["Ag", "2d", "1/3", "2/3", 0.3431], ["Cr", "1a", 0, 0, 0], ["S", "2d", "1/3", "2/3", 0.8548], ["F", "1b", 0, 0, 0.5]], "relaxed_in": "r²SCAN", "starting_structure": "a calculated one, made by putting other elements into a structure from the Materials Project or the Crystallography Open Database and relaxing it with the learned potential PET-OMat"}, "values": {"electronic_permittivity": 7.68, "refractive_index": 2.77, "principal_refractive_indices": [2.477, 2.906, 2.906], "birefringence": 0.43, "reflectance_below_the_gap": 0.221, "electronic_polarisability_Å3_per_formula_unit": 16.2, "electronic_permittivity_tensor": [[8.45, 0, 0], [0, 8.45, 0], [0, 0, 6.13]], "born_charges_e": [{"site": "Ag", "mean": 1.5, "tensor": [[1.36, 0, 0], [0, 1.36, 0], [0, 0, 1.79]]}, {"site": "Cr", "mean": 2.58, "tensor": [[3.39, 0, 0], [0, 3.39, 0], [0, 0, 0.96]]}, {"site": "S", "mean": -1.92, "tensor": [[-2.38, 0, 0], [0, -2.38, 0], [0, 0, -1.0]]}, {"site": "F", "mean": -1.74, "tensor": [[-1.34, 0, 0], [0, -1.34, 0], [0, 0, -2.53]]}]}, "ground_state": {"method": "r²SCAN", "program": "dft", "energy_above_hull_meV_per_atom": 202, "magnetic_order": "antiferromagnetic", "kind_of_order_is_decided_in_this_method": false}, "notes_on_the_results": {"notes": ["Those differ slightly, which adds to the error of any difference between the runs, and can by itself fail a check.", "The field's first k-mesh was too coarse, so HSE06's response is from a finer one.", "Where the gap without exact exchange is narrow or closed, as it is here, HSE06's electronic permittivity can be far off.", "The remaining notes are on the crystal's structure and ground state.", "The magnetic order is undecided, since the lowest states are too close to rank with confidence.", "The gap depends on the order: in r²SCAN and on the same k-points, another state, with a net moment of 3.0 μB per formula unit, has a gap that is 0.22 eV narrower.", "Without a U, the gap in r²SCAN of a compound with moments on an open d shell can be several times too narrow."]}, "run_times": {"this_property": ["HSE06 single point (12 atoms, 36 k-points, spin-polarised): 15 s on 16 vCPUs (AMD EPYC).", "HSE06 DFPT permittivity and Born charges with their ground state (12 atoms, 36 k-points, spin-polarised): 10 min on 32 vCPUs (AMD EPYC).", "PBEsol+U single point, 13 runs (12 atoms, spin-polarised): from 5 s (27 k-points, light settings) to 16 s (98 k-points) on 4 vCPUs (AMD EPYC), summing to 2.2 min.", "PBEsol+U search for the lowest filling of the orbitals, 2 runs (12 atoms, 16 k-points, spin-polarised, light settings): 4 to 6 s each on 4 vCPUs (AMD EPYC).", "PBEsol+U single point with band energies (12 atoms, 242 k-points, bands at 77 k-points, spin-polarised): 13 s on 16 vCPUs (AMD EPYC).", "PBEsol+U single point with band energies (12 atoms, 242 k-points, bands at 4 k-points, spin-polarised): 14 s on 4 vCPUs (AMD EPYC).", "HSE06 DFPT permittivity and Born charges with their ground state (12 atoms, 200 k-points, further k-points of its own for the field's response, spin-polarised): 7.8 min on 32 vCPUs (AMD EPYC).", "Together these used 9.9 vCPU-hours."]}}